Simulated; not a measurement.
{"material": "Fm-3m Rh(110) on Pmmn Ag₃Sn(100)", "family": "joints between two conductors", "design": {"substrate": "Ag3Sn", "film": "Rh", "fit": 1}, "method": "One abrupt interface between two stoichiometric slabs in vacuum, at 0 K, with the film strained to the substrate. Indices are on the axes of each space group's standard setting. Each crystal was relaxed beforehand in r²SCAN+rVV10 in VASP. The learned potential PET-MAD ranked its faces and endings, and with D3 chose the arrangement, and but for magnetic metals and some other magnets set the film's thinning and inner displacements and each slab's far face, which DFT holds as they are. r²SCAN+rVV10 in our DFT code (PAW, 480 eV, dipole correction) relaxed up to 6 Å on each side of the interface, and the same atoms of each slab alone, for up to three pairs of endings. The values are those of the pair with the highest work of separation less the cost of its two cuts, which is the potential's less what the bare slabs gain in DFT.", "check_against_measurements": {"summary": "The works were compared with published values for 30 pairs. The 6 pairs of solid elements, whose values rest on estimated surface energies, were 0.27 J/m² off (root mean square), but the 24 of a metal on a carbide, nitride or boride, mostly measured as liquid drops and then raised by 28% (the median by which the solid metals' calculated surface energies exceed their liquids' measured surface tensions), were 1.3 J/m² too high on average, and their differences hardly beat predicting none (1.15 against 1.26 J/m²). The work functions of 41 faces, nearly all of elements, were 0.31 eV off, and 0.11 eV too low on average. Works between other compounds, and the distance, are unchecked. About a fifth of the library was added after this comparison: most of its magnets, ordered alloys and semimetals, every crystal of over 24 atoms, and those with Pr, Nd or a noble gas.", "properties": {"work of separation": {"bar": "missed, with an error in a change of 1.18 J/m², against a bar of 0.45 and 1.44 for predicting no change", "least_change_taken_as_resolved": "1.45 J/m²"}, "contact potential": {"bar": "missed, with an error in a change of 0.41 eV, against a bar of 0.30 and 0.82 for predicting no change", "least_change_taken_as_resolved": "0.45 eV"}}}, "warnings": ["Nothing tests how far the two crystals would react in time, or whether this interface could be grown. Other faces, endings or oxygen contents can give very different values."], "caution": "Some of these results are doubtful; see the notes after them.", "substrate": {"formula": "Ag3Sn", "space_group": "Pmmn", "lattice_lengths_A": [4.764, 6.022, 5.165], "face": "(100)", "cells_in_the_ending": 1, "outer_planes_before_relaxing": "Ag₃Sn, Ag₃Sn at 2.4 Å", "on_the_relaxed_bare_face": "each element's outermost atom lies at a depth of 0.0 Å for Sn and 0.1 Å for Ag", "bare_work_function_eV": 4.53}, "film": {"formula": "Rh", "space_group": "Fm-3m", "lattice_lengths_A": [3.795, 3.795, 3.795], "face": "(110)", "cells_in_the_ending": 1, "outer_planes_before_relaxing": "Rh, Rh at 1.3 Å, Rh at 2.7 Å", "note": "The lattice lengths are the unstrained crystal's, and the bare levels the strained film's.", "bare_work_function_eV": 4.58}, "fit": "9 cells of Rh(110) on 3 of Ag₃Sn(100), with [1-10] along [01-1], in 93.3 Å² and 141 atoms; the film is strained by +4.2% and −2.2% in the plane and −0.5% along its normal", "values": {"work_of_separation_J_per_m2": 3.27, "shortest_distance_across_A": 2.66, "contact_potential_eV": 0.04}, "standard_errors": {}, "definitions": {"work_of_separation_J_per_m2": "The energy to part the interface into two relaxed slabs, with the film still strained.", "shortest_distance_across_A": "The shortest distance between an atom of the substrate and one of the film.", "contact_potential_eV": "The film's work function less the substrate's, on the bare faces that join."}, "search": ["the learned potential PET-MAD, with D3's dispersion, relaxed 32 placings, and has a work of separation of 3.29 J/m² for this one", "Ag₃Sn ends, before relaxing and in one cell of its face, in Ag₃Sn, Ag₃Sn at 2.4 Å"], "other_endings": [], "bonding": "shortest distance across 2.66 Å (Rh–Sn, the film's atom first); contacts within 1.17 times their covalent radii and 0.7 Å of both atoms' shortest: Rh–Sn 16.1 per nm² at 2.66–2.87 Å, Rh–Ag 28.9 per nm² at 2.70–2.97 Å", "structure": {"cell_A": [[5.165, 6.022, 0.0], [-10.33, 6.022, 0.0], [0.0, 0.0, 35.84]], "symbols": "Ag Ag Ag Sn Ag Ag Ag Sn Ag Ag Ag Sn Ag Ag Ag Sn Ag Ag Ag Sn Ag Ag Ag Sn Ag Ag Ag Sn Ag Ag Ag Sn Ag Ag Ag Sn Ag Ag Ag Sn Ag Ag Ag Sn Ag Ag Ag Sn Ag Ag Ag Sn Ag Ag Ag Sn Ag Ag Ag Sn Rh Rh Rh Rh Rh Rh Rh Rh Rh Rh Rh Rh Rh Rh Rh Rh Rh Rh Rh Rh Rh Rh Rh Rh Rh Rh Rh Rh Rh Rh Rh Rh Rh Rh Rh Rh Rh Rh Rh Rh Rh Rh Rh Rh Rh Rh Rh Rh Rh Rh Rh Rh Rh Rh Rh Rh Rh Rh Rh Rh Rh Rh Rh Rh Rh Rh Rh Rh Rh Rh Rh Rh Rh Rh Rh Rh Rh Rh Rh Rh Rh", "substrate_atoms": 60, "positions_from_the_learned_potential_A": [[-4.26, 9.03, 6.99], [-6.88, 4.54, 7.01], [-1.72, 7.51, 7.01], [-4.27, 6.02, 6.75], [-0.85, 6.02, 9.36], [-3.46, 10.58, 9.35], [-3.45, 7.48, 9.35], [-0.89, 9.03, 9.37], [-4.27, 9.03, 11.76], [-6.91, 4.52, 11.76], [-1.74, 7.53, 11.76], [-4.3, 6.02, 11.76], [-0.86, 6.05, 13.99], [-3.59, 10.54, 14.14], [-3.33, 7.5, 14.19], [-0.79, 9.15, 14.01], [-4.92, 8.3, 16.35], [-2.28, 9.45, 16.31], [-2.9, 6.67, 17.04], [-4.76, 4.47, 17.17], [0.9, 3.01, 6.99], [3.45, 4.54, 7.01], [-6.88, 7.51, 7.01], [-9.43, 6.02, 6.75], [-6.02, 6.02, 9.36], [1.71, 4.56, 9.35], [-8.62, 7.48, 9.35], [-6.06, 9.03, 9.37], [0.89, 3.01, 11.76], [3.42, 4.52, 11.76], [-6.91, 7.53, 11.76], [-9.46, 6.02, 11.76], [-6.01, 5.97, 14.83], [1.67, 4.59, 14.15], [-8.54, 7.35, 14.2], [-6.12, 8.9, 13.99], [0.85, 2.91, 16.3], [3.5, 4.2, 16.27], [-7.42, 7.29, 17.02], [-4.25, 11.32, 17.14], [-4.26, 3.01, 6.99], [-1.72, 4.54, 7.01], [-1.72, 1.49, 7.01], [0.9, 6.02, 6.75], [4.31, 6.02, 9.36], [-3.46, 4.56, 9.35], [1.71, 7.48, 9.35], [-0.89, 3.01, 9.37], [-4.27, 3.01, 11.76], [-1.74, 4.52, 11.76], [-1.74, 1.51, 11.76], [0.87, 6.02, 11.76], [4.27, 6.07, 14.28], [-3.43, 4.61, 14.43], [1.78, 7.55, 14.32], [-0.91, 2.96, 14.12], [-0.32, 7.58, 16.25], [-1.19, 4.69, 16.33], [-1.78, 1.96, 16.94], [1.53, 5.83, 17.22], [-3.56, 8.92, 29.09], [-5.86, 9.26, 27.91], [-5.28, 6.92, 26.56], [-5.86, 9.26, 25.2], [-3.56, 8.93, 23.91], [-5.86, 9.26, 22.58], [-3.57, 8.93, 21.25], [-5.88, 9.27, 19.88], [-3.59, 8.94, 18.66], [3.9, 5.58, 29.09], [1.6, 5.91, 27.91], [2.18, 3.58, 26.56], [1.6, 5.92, 25.2], [3.9, 5.58, 23.91], [1.61, 5.91, 22.61], [3.89, 5.58, 21.24], [1.59, 5.9, 19.99], [3.87, 5.61, 18.61], [1.03, 8.25, 29.09], [-1.27, 8.59, 27.91], [-0.69, 6.25, 26.56], [-1.27, 8.59, 25.2], [1.03, 8.26, 23.91], [-1.27, 8.59, 22.57], [1.03, 8.25, 21.22], [-1.27, 8.58, 19.86], [1.03, 8.24, 18.58], [-5.28, 6.91, 29.09], [-7.58, 7.25, 27.91], [-7.01, 4.91, 26.56], [-7.58, 7.25, 25.2], [-5.29, 6.92, 23.91], [-7.58, 7.25, 22.58], [-5.29, 6.93, 21.25], [-7.56, 7.25, 19.91], [-5.24, 6.87, 18.66], [2.18, 3.57, 29.09], [-0.12, 3.91, 27.91], [0.45, 1.57, 26.56], [-0.12, 3.91, 25.2], [2.17, 3.58, 23.91], [-0.12, 3.91, 22.58], [2.18, 3.56, 21.25], [-0.13, 3.89, 19.9], [2.16, 3.55, 18.65], [-0.69, 6.25, 29.09], [-2.99, 6.58, 27.91], [-2.41, 4.24, 26.56], [-2.99, 6.58, 25.2], [-0.69, 6.25, 23.91], [-2.99, 6.59, 22.59], [-0.7, 6.26, 21.26], [-2.98, 6.59, 19.94], [-0.7, 6.2, 18.67], [-7.01, 4.91, 29.09], [-4.14, 11.27, 27.91], [-3.56, 8.93, 26.56], [-4.14, 11.27, 25.2], [-7.01, 4.91, 23.91], [-4.14, 11.27, 22.61], [-7.01, 4.91, 21.23], [-4.14, 11.26, 19.96], [-7.02, 4.93, 18.6], [0.46, 1.56, 29.09], [-1.84, 1.9, 27.91], [3.9, 5.58, 26.56], [-1.84, 1.9, 25.2], [0.45, 1.57, 23.91], [-1.84, 1.9, 22.57], [0.45, 1.56, 21.24], [-1.83, 1.91, 19.88], [0.49, 1.55, 18.64], [-2.41, 4.24, 29.09], [-4.71, 4.58, 27.91], [1.03, 8.26, 26.56], [-4.71, 4.58, 25.2], [-2.42, 4.24, 23.91], [-4.72, 4.58, 22.61], [-2.41, 4.24, 21.25], [-4.72, 4.57, 19.97], [-2.44, 4.23, 18.66]], "relaxed_positions_A": [[-4.26, 9.03, 6.99], [-6.88, 4.54, 7.01], [-1.72, 7.51, 7.01], [-4.27, 6.02, 6.75], [-0.85, 6.02, 9.36], [-3.46, 10.58, 9.35], [-3.45, 7.48, 9.35], [-0.89, 9.03, 9.37], [-4.27, 9.03, 11.76], [-6.91, 4.52, 11.76], [-1.74, 7.53, 11.76], [-4.3, 6.02, 11.76], [-0.86, 6.06, 14.01], [-3.54, 10.58, 14.16], [-3.31, 7.54, 14.19], [-0.73, 9.18, 14.03], [-4.92, 8.3, 16.36], [-2.26, 9.46, 16.34], [-2.89, 6.67, 17.08], [-4.75, 4.48, 17.25], [0.9, 3.01, 6.99], [3.45, 4.54, 7.01], [-6.88, 7.51, 7.01], [-9.43, 6.02, 6.75], [-6.02, 6.02, 9.36], [1.71, 4.56, 9.35], [-8.62, 7.48, 9.35], [-6.06, 9.03, 9.37], [0.89, 3.01, 11.76], [3.42, 4.52, 11.76], [-6.91, 7.53, 11.76], [-9.46, 6.02, 11.76], [-5.99, 5.99, 14.82], [1.67, 4.59, 14.15], [-8.53, 7.39, 14.19], [-6.09, 8.94, 13.99], [0.85, 2.91, 16.33], [3.5, 4.22, 16.29], [-7.42, 7.27, 17.04], [-4.25, 11.29, 17.23], [-4.26, 3.01, 6.99], [-1.72, 4.54, 7.01], [-1.72, 1.49, 7.01], [0.9, 6.02, 6.75], [4.31, 6.02, 9.36], [-3.46, 4.56, 9.35], [1.71, 7.48, 9.35], [-0.89, 3.01, 9.37], [-4.27, 3.01, 11.76], [-1.74, 4.52, 11.76], [-1.74, 1.51, 11.76], [0.87, 6.02, 11.76], [4.29, 6.04, 14.26], [-3.41, 4.65, 14.4], [1.8, 7.53, 14.3], [-0.9, 2.94, 14.15], [-0.29, 7.57, 16.27], [-1.21, 4.68, 16.34], [-1.79, 1.94, 16.98], [1.52, 5.79, 17.3], [-3.56, 8.9, 29.14], [-5.86, 9.24, 27.97], [-5.28, 6.9, 26.61], [-5.86, 9.24, 25.25], [-3.56, 8.91, 23.97], [-5.86, 9.24, 22.62], [-3.57, 8.91, 21.3], [-5.87, 9.25, 19.94], [-3.58, 8.92, 18.71], [3.9, 5.56, 29.14], [1.6, 5.9, 27.97], [2.18, 3.56, 26.61], [1.6, 5.9, 25.25], [3.9, 5.57, 23.97], [1.6, 5.9, 22.66], [3.9, 5.57, 21.31], [1.6, 5.89, 20.03], [3.88, 5.6, 18.68], [1.03, 8.24, 29.14], [-1.27, 8.57, 27.97], [-0.69, 6.24, 26.61], [-1.27, 8.58, 25.25], [1.03, 8.24, 23.97], [-1.27, 8.58, 22.62], [1.03, 8.24, 21.29], [-1.27, 8.57, 19.92], [1.03, 8.23, 18.64], [-5.28, 6.9, 29.14], [-7.58, 7.23, 27.97], [-7.01, 4.9, 26.61], [-7.58, 7.24, 25.25], [-5.29, 6.9, 23.97], [-7.58, 7.24, 22.62], [-5.29, 6.9, 21.31], [-7.56, 7.24, 19.96], [-5.25, 6.88, 18.7], [2.18, 3.55, 29.14], [-0.12, 3.89, 27.97], [0.45, 1.55, 26.61], [-0.12, 3.89, 25.25], [2.17, 3.56, 23.97], [-0.12, 3.89, 22.63], [2.17, 3.55, 21.31], [-0.12, 3.88, 19.94], [2.18, 3.54, 18.69], [-0.69, 6.23, 29.14], [-2.99, 6.57, 27.97], [-2.41, 4.23, 26.61], [-2.99, 6.57, 25.25], [-0.69, 6.24, 23.97], [-2.99, 6.57, 22.64], [-0.7, 6.24, 21.31], [-2.98, 6.58, 19.98], [-0.7, 6.21, 18.71], [-7.01, 4.89, 29.14], [-4.14, 11.25, 27.97], [-3.56, 8.91, 26.61], [-4.14, 11.25, 25.25], [-7.01, 4.9, 23.97], [-4.14, 11.25, 22.65], [-7.01, 4.89, 21.3], [-4.14, 11.24, 20.0], [-7.02, 4.92, 18.66], [0.46, 1.54, 29.14], [-1.84, 1.88, 27.97], [3.9, 5.57, 26.61], [-1.84, 1.88, 25.25], [0.45, 1.55, 23.97], [-1.84, 1.89, 22.62], [0.45, 1.55, 21.29], [-1.83, 1.9, 19.94], [0.48, 1.54, 18.67], [-2.41, 4.22, 29.14], [-4.71, 4.56, 27.97], [1.03, 8.24, 26.61], [-4.71, 4.56, 25.25], [-2.42, 4.23, 23.97], [-4.72, 4.56, 22.65], [-2.42, 4.23, 21.3], [-4.72, 4.56, 20.01], [-2.43, 4.22, 18.7]], "largest_force_eV_per_A": 0.033}, "notes_on_the_results": {"warnings": ["The joined cell has rearranged, moving an atom of Ag in Ag₃Sn by 1.9 Å, and another search could end elsewhere."]}, "run_times": ["structure search with the learned potential PET-MAD and D3 (141 atoms): 190 s on 16 vCPUs (Intel Xeon).", "r²SCAN+rVV10 relaxation of a slab in our DFT code, 3 runs (60 to 141 atoms): 57 to 823 s each on 16 vCPUs (AMD EPYC, Intel Xeon).", "r²SCAN+rVV10 single point of a slab in our DFT code (141 atoms): 288 s on 60 vCPUs (AMD EPYC).", "r²SCAN+rVV10 single point of a slab in our DFT code, 2 runs (60 to 81 atoms): 74 to 144 s each on 16 vCPUs (Intel Xeon)."]}